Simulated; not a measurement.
{"formula": "Ta3RhIr2", "space_group": "P4/mmm", "property": "plasma frequency and Fermi velocity", "method": {"name": "r²SCAN", "program": "The DFT code and BoltzTraP2 26.3.1", "known_error": "In our tests on 28 metals, its plasma frequencies missed the measured ones by 13% in the median and were mostly too high, most of all in the magnets Fe and FeSn, at 1.7 and 2.6 times the measured."}, "notes": ["BoltzTraP2 interpolated the bands from 207 irreducible k-points. The sums over the Fermi surface are at 300 K, without spin–orbit coupling. The plasma frequency is Drude's, unscreened. All electrons are taken to have one mean free path λ, which isn't calculated. Correlations that make electrons heavier are left out."], "values": {"plasma_frequency_eV": 7.14, "rms_fermi_velocity_1e5_m_per_s": 6.63, "resistivity_times_mean_free_path_1e-16_ohm_m2": 6.7, "lowest_plasma_frequency_eV": 6.73, "highest_plasma_frequency_eV": 7.34, "resistivity_times_mean_free_path_along_best_axis_1e-16_ohm_m2": 6.16, "resistivity_times_mean_free_path_along_worst_axis_1e-16_ohm_m2": 8.12}, "structure": {"cell": {"a": 2.866, "c": 11.511}, "sites": [["Ta", "1a", 0, 0, 0], ["Ta", "2g", 0, 0, 0.3339], ["Rh", "1d", 0.5, 0.5, 0.5], ["Ir", "2h", 0.5, 0.5, 0.1679]], "relaxed_in": "r²SCAN", "starting_structure": "a calculated one from the Alexandria database"}, "ground_state": {"method": "r²SCAN", "program": "dft", "energy_above_hull_meV_per_atom": 28, "magnetic_order": "none"}, "notes_on_the_results": {"notes": ["The plasma frequency is 7.34 eV in the ab plane and 6.73 along c, with a root mean square of 7.14. On their own k-mesh, these sums have 0.70 states per eV and atom at the Fermi level.", "The resistivity times λ is 6.16 × 10⁻¹⁶ Ω m² in the ab plane and 8.12 along c, with a harmonic mean of 6.70."]}, "run_times": {"this_property": ["r²SCAN single point with band energies, 3 runs (6 atoms, 484 k-points): from 15 s (bands at 90 k-points) to 26 s (bands at 320 k-points) on 4 vCPUs (AMD EPYC), summing to 61 s.", "BoltzTraP2, band interpolation and Boltzmann transport, 2 runs (6 atoms, 9 bands): 19 s (90 irreducible k-points) and 21 s (207 irreducible k-points) on 4 vCPUs (AMD EPYC).", "Together these used 6.7 vCPU-minutes."]}}